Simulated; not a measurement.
{"series": "Ions by the loss of Cl from MoFₙCl, in the gas", "what_changes": "the number of F ligands, n", "about": "These values are gathered from the members' own records, and the series may have further members that aren't given here. A pair of members is compared in the methods that have both. The methods disagree on it if two put it in opposite orders, each by more than any stated margin, and it's otherwise too close to tell if one is within that margin. Signs are counted likewise. A percentage is null where the mean size is within the margin. Agreement between methods doesn't show that they're right.", "quantities": [{"quantity": "the threshold at 0 K of dissociative attachment, with the electron on what is lost, in eV", "methods_and_checks": ["A threshold is the least energy that an electron has to bring for the parts at rest, with no barrier or resonance calculated, and a negative one means that the step gives out energy. Single points in PySCF, in a triple-zeta basis with diffuse functions (quadruple zeta for CCSD(T)), on ωB97X-D3(BJ) structures, with a shared spin–orbit shift and, unless the value is vertical, zero-point energy. A member may never have been made. Each ion has the lowest form that any start reached. Other isomers weren't searched for, and may lie lower. Thresholds of attachment aren't checked against measurements."], "members": [{"member": "e⁻ + MoCl → Mo + Cl⁻", "ωB97M-V": 0.26, "PBE0-D3(BJ)": 0.23, "r²SCAN-D4": 0.2, "B2GP-PLYP-D3(BJ)": 0.33, "CCSD(T)": 0.2}, {"member": "e⁻ + MoFCl → MoF + Cl⁻", "ωB97M-V": 0.51, "PBE0-D3(BJ)": 0.52, "r²SCAN-D4": 0.5, "B2GP-PLYP-D3(BJ)": 0.6, "CCSD(T)": 0.53}, {"member": "e⁻ + MoF2Cl → MoF2 + Cl⁻", "ωB97M-V": 0.58, "PBE0-D3(BJ)": 0.63, "r²SCAN-D4": 0.64, "B2GP-PLYP-D3(BJ)": 0.65, "CCSD(T)": 0.59}, {"member": "e⁻ + MoF3Cl → MoF3 + Cl⁻", "ωB97M-V": -0.33, "PBE0-D3(BJ)": -0.2, "r²SCAN-D4": -0.05, "B2GP-PLYP-D3(BJ)": -0.21, "CCSD(T)": -0.31}, {"member": "e⁻ + MoF4Cl → MoF4 + Cl⁻", "ωB97M-V": -1.02, "PBE0-D3(BJ)": -0.87, "r²SCAN-D4": -0.56, "B2GP-PLYP-D3(BJ)": -0.83, "CCSD(T)": -0.88}, {"member": "e⁻ + MoF5Cl → MoF5 + Cl⁻", "note": "CCSD(T) is unsure, since its triples move it by 0.64 eV for this value.", "ωB97M-V": -1.77, "PBE0-D3(BJ)": -1.49, "r²SCAN-D4": -1.04, "B2GP-PLYP-D3(BJ)": -1.35, "CCSD(T)": -1.5}], "agreement": {"margin": 0.05, "all methods": {"on_each_member's_sign": {"agree": 5, "disagree": 0, "too_close_to_tell": 1}, "on_each_pair's_order": {"agree": 14, "disagree": 0, "too_close_to_tell": 1}}, "PBE0-D3(BJ) against ωB97M-V": {"on_each_member's_sign": {"agree": 6, "disagree": 0}, "on_each_pair's_order": {"agree": 15, "disagree": 0}, "mean_difference": 0.0983, "mean_absolute_difference_as_percent_of_the_mean_size": 14.5, "mean_absolute_difference_in_changes_between_members_as_percent_of_their_mean_size": 12.1}, "r²SCAN-D4 against ωB97M-V": {"on_each_member's_sign": {"agree": 5, "disagree": 0, "too_close_to_tell": 1}, "on_each_pair's_order": {"agree": 15, "disagree": 0}, "mean_difference": 0.243, "mean_absolute_difference_as_percent_of_the_mean_size": 35.8, "mean_absolute_difference_in_changes_between_members_as_percent_of_their_mean_size": 33.0}, "B2GP-PLYP-D3(BJ) against ωB97M-V": {"on_each_member's_sign": {"agree": 6, "disagree": 0}, "on_each_pair's_order": {"agree": 14, "disagree": 0, "too_close_to_tell": 1}, "mean_difference": 0.16, "mean_absolute_difference_as_percent_of_the_mean_size": 21.5, "mean_absolute_difference_in_changes_between_members_as_percent_of_their_mean_size": 12.6}, "CCSD(T) against ωB97M-V": {"on_each_member's_sign": {"agree": 6, "disagree": 0}, "on_each_pair's_order": {"agree": 15, "disagree": 0}, "mean_difference": 0.0667, "mean_absolute_difference_as_percent_of_the_mean_size": 11.6, "mean_absolute_difference_in_changes_between_members_as_percent_of_their_mean_size": 12.0}}}, {"quantity": "the threshold at 0 K of dissociative ionisation, in eV", "methods_and_checks": ["A threshold is the least energy that an electron has to bring for the parts at rest, with no barrier or resonance calculated, and a negative one means that the step gives out energy. Single points in PySCF, in a triple-zeta basis with diffuse functions (quadruple zeta for CCSD(T)), on ωB97X-D3(BJ) structures, with a shared spin–orbit shift and, unless the value is vertical, zero-point energy. A member may never have been made. Each ion has the lowest form that any start reached. Other isomers weren't searched for, and may lie lower. The check that follows covers only the members that are marked as within it. On 16 measured thresholds of dissociative ionisation (of halomethanes, three hydrides and three carbonyls), ωB97M-V is off by a mean of 0.25 eV (2.1%), which passes the limit of 3% that was set beforehand, as do its trends."], "members": [{"member": "e⁻ + MoCl → Mo⁺ + Cl + 2 e⁻", "ωB97M-V": 10.76, "PBE0-D3(BJ)": 10.94, "r²SCAN-D4": 11.25, "B2GP-PLYP-D3(BJ)": 10.81, "CCSD(T)": 10.81}, {"member": "e⁻ + MoFCl → MoF⁺ + Cl + 2 e⁻", "ωB97M-V": 11.96, "PBE0-D3(BJ)": 12.08, "r²SCAN-D4": 12.33, "B2GP-PLYP-D3(BJ)": 12.01, "CCSD(T)": 12.06}, {"member": "e⁻ + MoF2Cl → MoF2⁺ + Cl + 2 e⁻", "ωB97M-V": 12.84, "PBE0-D3(BJ)": 12.93, "r²SCAN-D4": 13.1, "B2GP-PLYP-D3(BJ)": 12.91, "CCSD(T)": 12.96}, {"member": "e⁻ + MoF3Cl → MoF3⁺ + Cl + 2 e⁻", "ωB97M-V": 12.8, "PBE0-D3(BJ)": 12.85, "r²SCAN-D4": 12.84, "B2GP-PLYP-D3(BJ)": 12.8, "CCSD(T)": 12.77}, {"member": "e⁻ + MoF4Cl → MoF4⁺ + Cl + 2 e⁻", "ωB97M-V": 12.12, "PBE0-D3(BJ)": 12.13, "r²SCAN-D4": 12.2, "B2GP-PLYP-D3(BJ)": 12.14, "CCSD(T)": 12.17}, {"member": "e⁻ + MoF5Cl → MoF5⁺ + Cl + 2 e⁻", "ωB97M-V": 12.04, "PBE0-D3(BJ)": 12.1, "r²SCAN-D4": 12.2, "B2GP-PLYP-D3(BJ)": 12.13, "CCSD(T)": 12.13}], "agreement": {"margin": 0.05, "all methods": {"on_each_member's_sign": {"agree": 6, "disagree": 0}, "on_each_pair's_order": {"agree": 11, "disagree": 2, "too_close_to_tell": 2}}, "PBE0-D3(BJ) against ωB97M-V": {"on_each_member's_sign": {"agree": 6, "disagree": 0}, "on_each_pair's_order": {"agree": 11, "disagree": 0, "too_close_to_tell": 4}, "mean_difference": 0.085, "mean_absolute_difference_as_percent_of_the_mean_size": 0.7, "mean_absolute_difference_in_changes_between_members_as_percent_of_their_mean_size": 8.4}, "r²SCAN-D4 against ωB97M-V": {"on_each_member's_sign": {"agree": 6, "disagree": 0}, "on_each_pair's_order": {"agree": 11, "disagree": 2, "too_close_to_tell": 2}, "mean_difference": 0.233, "mean_absolute_difference_as_percent_of_the_mean_size": 1.9, "mean_absolute_difference_in_changes_between_members_as_percent_of_their_mean_size": 24.8}, "B2GP-PLYP-D3(BJ) against ωB97M-V": {"on_each_member's_sign": {"agree": 6, "disagree": 0}, "on_each_pair's_order": {"agree": 13, "disagree": 0, "too_close_to_tell": 2}, "mean_difference": 0.0467, "mean_absolute_difference_as_percent_of_the_mean_size": 0.4, "mean_absolute_difference_in_changes_between_members_as_percent_of_their_mean_size": 4.6}, "CCSD(T) against ωB97M-V": {"on_each_member's_sign": {"agree": 6, "disagree": 0}, "on_each_pair's_order": {"agree": 13, "disagree": 0, "too_close_to_tell": 2}, "mean_difference": 0.0633, "mean_absolute_difference_as_percent_of_the_mean_size": 0.6, "mean_absolute_difference_in_changes_between_members_as_percent_of_their_mean_size": 7.2}}}, {"quantity": "the threshold at 0 K of dissociative attachment, with the electron on what remains, in eV", "methods_and_checks": ["A threshold is the least energy that an electron has to bring for the parts at rest, with no barrier or resonance calculated, and a negative one means that the step gives out energy. Single points in PySCF, in a triple-zeta basis with diffuse functions (quadruple zeta for CCSD(T)), on ωB97X-D3(BJ) structures, with a shared spin–orbit shift and, unless the value is vertical, zero-point energy. A member may never have been made. Each ion has the lowest form that any start reached. Other isomers weren't searched for, and may lie lower. Thresholds of attachment aren't checked against measurements."], "members": [{"member": "e⁻ + MoCl → Mo⁻ + Cl", "ωB97M-V": 3.23, "PBE0-D3(BJ)": 3.4, "r²SCAN-D4": 3.44, "B2GP-PLYP-D3(BJ)": 3.27, "CCSD(T)": 3.02}, {"member": "e⁻ + MoFCl → MoF⁻ + Cl", "note": "The methods disagree on the spin of MoF⁻: the septet is lower in r²SCAN-D4, by up to 0.07 eV. The relaxed MoF⁻ is taken as the quintet in every method.", "ωB97M-V": 3.22, "PBE0-D3(BJ)": 3.39, "r²SCAN-D4": 3.46, "B2GP-PLYP-D3(BJ)": 3.31, "CCSD(T)": 3.11}, {"member": "e⁻ + MoF2Cl → MoF2⁻ + Cl", "note": "The quartet of MoF2⁻ lies too close to its sextet to be sure of its spin.", "ωB97M-V": 2.88, "PBE0-D3(BJ)": 2.76, "r²SCAN-D4": 2.88, "B2GP-PLYP-D3(BJ)": 2.8, "CCSD(T)": 2.69}, {"member": "e⁻ + MoF3Cl → MoF3⁻ + Cl", "note": "The triplet of MoF3⁻ lies too close to its quintet to be sure of its spin.", "ωB97M-V": 2.06, "PBE0-D3(BJ)": 2.12, "r²SCAN-D4": 2.35, "B2GP-PLYP-D3(BJ)": 2.08, "CCSD(T)": 1.94}, {"member": "e⁻ + MoF4Cl → MoF4⁻ + Cl", "note": "CCSD(T) is unsure, since its triples move it by 0.68 eV for this value.", "ωB97M-V": 0.11, "PBE0-D3(BJ)": 0.33, "r²SCAN-D4": 0.78, "B2GP-PLYP-D3(BJ)": 0.28, "CCSD(T)": 0.11}, {"member": "e⁻ + MoF5Cl → MoF5⁻ + Cl", "note": "CCSD(T) is unsure, since its triples move it by 1.13 eV for this value.", "ωB97M-V": -1.53, "PBE0-D3(BJ)": -1.14, "r²SCAN-D4": -0.36, "B2GP-PLYP-D3(BJ)": -1.09, "CCSD(T)": -1.34}], "agreement": {"margin": 0.05, "all methods": {"on_each_member's_sign": {"agree": 6, "disagree": 0}, "on_each_pair's_order": {"agree": 14, "disagree": 0, "too_close_to_tell": 1}}, "PBE0-D3(BJ) against ωB97M-V": {"on_each_member's_sign": {"agree": 6, "disagree": 0}, "on_each_pair's_order": {"agree": 14, "disagree": 0, "too_close_to_tell": 1}, "mean_difference": 0.148, "mean_absolute_difference_as_percent_of_the_mean_size": 8.7, "mean_absolute_difference_in_changes_between_members_as_percent_of_their_mean_size": 8.9}, "r²SCAN-D4 against ωB97M-V": {"on_each_member's_sign": {"agree": 6, "disagree": 0}, "on_each_pair's_order": {"agree": 14, "disagree": 0, "too_close_to_tell": 1}, "mean_difference": 0.43, "mean_absolute_difference_as_percent_of_the_mean_size": 19.8, "mean_absolute_difference_in_changes_between_members_as_percent_of_their_mean_size": 21.4}, "B2GP-PLYP-D3(BJ) against ωB97M-V": {"on_each_member's_sign": {"agree": 6, "disagree": 0}, "on_each_pair's_order": {"agree": 14, "disagree": 0, "too_close_to_tell": 1}, "mean_difference": 0.113, "mean_absolute_difference_as_percent_of_the_mean_size": 6.4, "mean_absolute_difference_in_changes_between_members_as_percent_of_their_mean_size": 9.1}, "CCSD(T) against ωB97M-V": {"on_each_member's_sign": {"agree": 6, "disagree": 0}, "on_each_pair's_order": {"agree": 14, "disagree": 0, "too_close_to_tell": 1}, "mean_difference": -0.0733, "mean_absolute_difference_as_percent_of_the_mean_size": 6.3, "mean_absolute_difference_in_changes_between_members_as_percent_of_their_mean_size": 7.6}}}]}